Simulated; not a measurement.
{"formula": "AuZnGa2", "space_group": "P2_1/m", "property": "relaxed structure and formation energy", "method": {"name": "r²SCAN", "program": "our DFT code", "known_error": "On alloys and other crystals with few anions or none in our tests, it missed measured formation enthalpies by 0.05 eV per atom and volumes by 1.5% on average. Its competing phases and elements may have used any of our builds. Put on one zero, their energies agreed within 0.13 meV per atom in nine of ten, but about one magnetic run in fifty ended in another state."}, "notes": ["A learned potential took the relaxation's first steps, and DFT finished it. No distortion of lower symmetry was looked for, except any that an order of spins or orbitals brings, so the crystal may be unstable against one.", "The values with spin–orbit coupling rest on a further run, with no atom moved. All the others leave it out. In our tests on six compounds, our DFT code and VASP differed by 0.01 eV per atom on average in the coupling's effect on the formation energy.", "The hull is built from a list of measured and predicted phases of these elements, in the same method. Most of those were relaxed by a learned potential and then loosely by DFT, which in a few left the potential's cell as it was.", "In our tests the cohesive energies of 22 transition metals missed by 0.4 eV per atom on average, and a compound carries its elements' errors in proportion.", "The states at the Fermi level are averaged over about 0.1 eV.", "The formation energy is relative to fcc Au, hcp Zn and α-Ga.", "Our list of phases has no other structure of this formula, so none was compared."], "values": {"formation_energy_eV_per_atom": -0.104, "energy_above_hull_meV_per_atom": 68, "cohesive_energy_eV_per_atom": 2.75, "band_gap_eV": 0.0, "states_at_fermi_level_per_eV_per_atom": 0.25, "unenhanced_sommerfeld_coefficient_mJ_per_K2_per_mol_of_atoms": 0.59, "density_g_per_cm3": 9.6, "volume_Å3_per_atom": 17.37, "magnetic_order": "none", "formation_energy_with_spin_orbit_eV_per_atom": -0.124, "band_gap_with_spin_orbit_eV": 0.0, "states_at_fermi_level_with_spin_orbit_per_eV_per_atom": 0.25, "dimensions_of_bonding": 3, "is_polar": false, "nearest_neighbours_Å": {"Ga–Ga": 2.51, "Au–Zn": 2.58}, "neighbours": {"Au": "3 Zn (1 at 2.58, 1 at 2.71 and 1 at 2.74 Å) and 6 Ga (2 at 2.63, 2 at 2.68 and 2 at 2.70 Å)", "Zn": "3 Au (1 at 2.58, 1 at 2.71 and 1 at 2.74 Å) and 8 Ga at 2.97 to 3.13 Å", "Ga": "3 Ga (1 at 2.51, 1 at 2.82 and 1 at 2.95 Å), 3 Au (1 at 2.63, 1 at 2.68 and 1 at 2.70 Å) and 4 Zn at 2.97 to 3.13 Å"}, "shortest_distances_of_other_pairs_Å": {"Au–Au": 3.95, "Zn–Zn": 3.95}, "lowest_mixture_of_other_formulas": [{"formula": "AuGa2", "space_group": "Fm-3m", "share_of_atoms": 0.5, "formation_energy_eV_per_atom": -0.225, "structure_is_from": "the Materials Project"}, {"formula": "AuZn3", "space_group": "Pm-3n", "share_of_atoms": 0.333, "formation_energy_eV_per_atom": -0.18, "structure_is_from": "the Materials Project"}, {"formula": "Ga", "share_of_atoms": 0.167}], "energy_above_that_mixture_meV_per_atom": 68}, "structure": {"cell": {"a": 3.947, "b": 7.923, "c": 4.75, "beta": 110.68}, "sites": [["Au", "2e", 0.1888, 0.25, 0.4107], ["Zn", "2e", 0.8726, 0.25, 0.8339], ["Ga", "4f", 0.3586, 0.5377, 0.7266]], "relaxed_in": "r²SCAN", "before_relaxation": {"source": "a calculated one from the Alexandria database", "space_group": "P2_1/m", "cell": {"a": 4.042, "b": 7.897, "c": 4.946, "beta": 112.64}, "sites": [["Au", "2e", 0.1918, 0.25, 0.4032], ["Zn", "2e", 0.9035, 0.25, 0.8277], ["Ga", "4f", 0.3667, 0.5389, 0.728]]}}, "notes_on_the_results": {"notes": ["No lower state came from starting with parallel spins."]}, "run_times": {"relaxation_and_ground_state": ["The learned potential PET-MAD, first guess at the structure, which DFT may not use (8 atoms): 12 s on 4 vCPUs (AMD EPYC).", "Our DFT code, r²SCAN single point, 4 runs (8 atoms): from 8 s (240 k-points, light settings) to 14 s (240 k-points, spin-polarised, light settings) on 4 vCPUs (AMD EPYC), summing to 43 s.", "Our DFT code, r²SCAN single point (8 atoms, 660 k-points): 8 s on 16 vCPUs (AMD EPYC).", "Our DFT code, r²SCAN relaxation, 2 runs (8 atoms): 17 s (280 k-points, 9 steps) and 32 s (660 k-points, 6 steps) on 16 vCPUs.", "Our DFT code, r²SCAN single point with band energies (8 atoms, 320 k-points, bands at 472 k-points): 13 s on 16 vCPUs (AMD EPYC).", "Our DFT code, r²SCAN single point with density of states (8 atoms, 144 k-points, 1,152-point k-mesh for the density of states): 8 s on 16 vCPUs (AMD EPYC).", "Our DFT code, r²SCAN+SOC single point with density of states (8 atoms, 144 k-points, 1,152-point k-mesh for the density of states): 30 s on 16 vCPUs (AMD EPYC).", "Together these used 32 vCPU-minutes."]}}